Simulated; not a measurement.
{"formula": "Ti2CuB2", "space_group": "Cmmm", "property": "Bader charges", "method": {"name": "r²SCAN, with Bader's analysis of the density", "program": "our DFT code", "known_error": "In our tests on over 100 crystals, our DFT code's and VASP's mean charges of an element differed by 0.01 e in the median, and by about 0.3 e at most, in perchlorates, where our DFT code's match a calculation with all the electrons."}, "notes": ["A Bader charge is not an oxidation state: in a salt it's usually smaller, and in an alloy it also counts how the atoms share the space.", "Our own script averages the atoms' charges, and gives any maximum of the density on a bond between two like atoms of a non-metal or metalloid to those atoms.", "Electrons between the atoms, as in an electride, count as an atom's unless the density has a maximum there."], "structure": {"cell": {"a": 3.008, "b": 10.8, "c": 3.312}, "sites": [["Ti", "4i", 0, 0.1399, 0], ["Cu", "2c", 0.5, 0, 0.5], ["B", "4j", 0, 0.2923, 0.5]], "relaxed_in": "r²SCAN", "starting_structure": "a calculated one from the Open Quantum Materials Database"}, "values": {"mean_charges_e": {"Ti": 1.45, "Cu": -0.81, "B": -1.04}, "mean_basin_volumes_Å3": {"Ti": 9.3, "Cu": 15.7, "B": 9.8}}, "ground_state": {"method": "r²SCAN", "program": "our DFT code", "energy_above_hull_meV_per_atom": 25, "magnetic_order": "none"}, "run_times": {"this_property": ["Our DFT code, r²SCAN single point with Bader charges (5 atoms, 1,728 k-points): 15 s on 4 vCPUs (AMD EPYC)."]}}